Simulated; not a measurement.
{"formula": "LaTeCl", "space_group": "Pnma", "property": "relaxed structure and formation energy", "method": {"name": "r²SCAN+rVV10", "program": "dft", "known_error": "On compounds with a large volume per atom in our tests, it missed measured formation enthalpies by 0.06 eV per atom and volumes by 1.7% on average. Its competing phases and elements may have used any of our builds. Put on one zero, their energies agreed within 0.13 meV per atom in nine of ten, but about one magnetic run in fifty ended in another state."}, "notes": ["A learned potential took the relaxation's first steps, and DFT finished it. No distortion of lower symmetry was looked for, except any that an order of spins or orbitals brings, so the crystal may be unstable against one.", "The values with spin–orbit coupling rest on a further run, with no atom moved. All the others leave it out.", "The hull is built from a list of measured and predicted phases of these elements, in the same method. Most of those were relaxed by a learned potential and then loosely by DFT, which in a few left the potential's cell as it was.", "The formation energy is relative to double hcp La, trigonal Te and Cl₂ molecules.", "The gap in r²SCAN+rVV10 is typically 20 to 30% too narrow, by our tests.", "With spin–orbit coupling a gap in r²SCAN+rVV10 is usually too narrow, so it needn't be nearer the real one than the gap without."], "structure": {"cell": {"a": 7.963, "b": 4.523, "c": 9.409}, "sites": [["La", "4c", 0.2379, 0.25, 0.1311], ["Te", "4c", 0.4621, 0.25, 0.8311], ["Cl", "4c", 0.3649, 0.25, 0.4404]], "relaxed_in": "r²SCAN+rVV10", "before_relaxation": {"source": "a calculated one from the Materials Project", "space_group": "Pnma", "cell": {"a": 8, "b": 4.538, "c": 9.467}, "sites": [["La", "4c", 0.2378, 0.25, 0.1312], ["Te", "4c", 0.4622, 0.25, 0.8315], ["Cl", "4c", 0.3652, 0.25, 0.4407]]}}, "values": {"formation_energy_eV_per_atom": -2.367, "energy_above_hull_meV_per_atom": 0, "cohesive_energy_eV_per_atom": 5.05, "band_gap_eV": 1.18, "gap_is_direct": true, "least_direct_gap_eV": 1.18, "density_g_per_cm3": 5.92, "volume_Å3_per_atom": 28.24, "magnetic_order": "none", "formation_energy_with_spin_orbit_eV_per_atom": -2.363, "band_gap_with_spin_orbit_eV": 1.01, "least_direct_gap_with_spin_orbit_eV": 1.01, "dimensions_of_bonding": 3, "is_polar": false, "nearest_neighbours_Å": {"La–Cl": 3.0, "La–Te": 3.31}, "neighbours": {"La": "4 Cl (2 at 3.00, 1 at 3.05 and 1 at 3.08 Å) and 5 Te (2 at 3.31, 1 at 3.34 and 2 at 3.35 Å)", "Te": "5 La (2 at 3.31, 1 at 3.34 and 2 at 3.35 Å)", "Cl": "4 La (2 at 3.00, 1 at 3.05 and 1 at 3.08 Å)"}, "lowest_mixture_of_other_formulas": [{"formula": "La3Te4Cl", "space_group": "Pnma", "share_of_atoms": 0.667, "formation_energy_eV_per_atom": -2.073, "structure_is_by_analogy": true}, {"formula": "LaCl3", "space_group": "P6_3/m", "share_of_atoms": 0.333, "formation_energy_eV_per_atom": -2.871, "structure_is_from": "the Materials Project"}], "energy_above_that_mixture_meV_per_atom": -28}, "notes_on_the_results": {"notes": ["Through its 5 Te and 4 Cl, La shares faces with 4 La, edges with 8 La, and corners with 4 La.", "Another structure of this formula, one from the Materials Project in space group P4/nmm, lies 3 meV per atom above the crystal, which counts as a tie, and has nearly the same volume.", "The relaxed crystal is itself among the listed phases, one from the Materials Project, and the Materials Project or the COD lists a sample in its space group.", "No moments survive from a start with parallel spins.", "The band gap is direct, at Γ."]}, "run_times": {"relaxation_and_ground_state": ["r²SCAN+rVV10 single point, 3 runs (12 atoms): from 11 s (24 k-points) to 20 s (45 k-points, spin-polarised) on 4 vCPUs (AMD EPYC), summing to 49 s.", "r²SCAN+rVV10 relaxation (12 atoms, 45 k-points, 5 steps): 10 s on 16 vCPUs (AMD EPYC).", "r²SCAN+rVV10 single point with band energies (12 atoms, 45 k-points, bands at 67 k-points): 9 s on 16 vCPUs (AMD EPYC).", "r²SCAN+rVV10 single point with band energies (12 atoms, 45 k-points, bands at 4 k-points): 11 s on 4 vCPUs (AMD EPYC).", "r²SCAN+rVV10+SOC single point with band energies, 2 runs (12 atoms, 24 k-points): 14 s (bands at 12 k-points) and 20 s (with a search for the band edges over many further k-points) on 16 vCPUs (AMD EPYC).", "Together these used 18 vCPU-minutes."]}}